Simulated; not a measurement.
{"formula": "Co4Ni15Cu", "space_group": "P4/mmm", "property": "magnetocrystalline anisotropy and orbital moments", "method": {"name": "r²SCAN with spin–orbit coupling, in the projected form, by second variation, summed by tetrahedra, without the spins' canting", "program": "dft", "known_error": "On 20 ferromagnetic metals in our tests, given their measured structures and orders, it had the measured easy direction for 16 and the anisotropy constant within a factor of two for 10, but another order can reverse its sign. r²SCAN has no unique form for spins that can tilt. On 60 random magnets with small cells, in the DFT code but with smearing, older PAW data and coarser k-meshes, the spin–orbit part in its multicollinear form, which we trust less, differed from the projected form's by a median of 21%, and had the other sign for 6."}, "notes": ["The anisotropy field is 2K/M, the magnetic hardness is √(K/μ₀M²), and the bound on the energy product is for a coercivity as large as that field.", "The anisotropy is for 0 K, and includes the dipolar energy. We haven't tested the orbital moments against measurements.", "An element's sites are numbered as they come in the structure.", "The remaining notes are on the crystal's structure and ground state.", "r²SCAN puts the magnetic metals Cr, Fe and Co too low in energy beside many of their compounds, so one that has been made can seem unstable, most of all where that element is among its competing phases.", "r²SCAN can give a metal moments that are too large, or that the real one lacks, and can choose the wrong order."], "structure": {"cell": {"a": 3.483, "c": 17.532}, "sites": [["Co", "2g", 0, 0, 0.1986], ["Co", "2g", 0, 0, 0.4006], ["Ni", "1c", 0.5, 0.5, 0], ["Ni", "2e", 0, 0.5, 0.5], ["Ni", "2h", 0.5, 0.5, 0.2007], ["Ni", "2h", 0.5, 0.5, 0.3995], ["Ni", "4i", 0, 0.5, 0.1012], ["Ni", "4i", 0, 0.5, 0.3002], ["Cu", "1a", 0, 0, 0]], "relaxed_in": "r²SCAN", "starting_structure": "a calculated one from the Alexandria database"}, "values": {"anisotropy_constant_MJ_per_m3": 0.17, "anisotropy_energy_meV_per_magnetic_atom": 0.012, "easy_axis": "c", "direction_is_clear_of_the_k_point_error": true, "anisotropy_field_T": 0.42, "magnetic_hardness_parameter": 0.46, "bound_on_the_energy_product_kJ_per_m3": 200, "spin_magnetisation_T": 1.02, "orbital_moments_μB": {"spins along c": {"Co1": 0.084, "Co2": 0.078, "Ni1": 0.046, "Ni2": 0.047, "Ni3": 0.055, "Ni4": 0.052, "Ni5": 0.046, "Ni6": 0.05}, "spins along a": {"Co1": 0.082, "Co2": 0.079, "Ni1": 0.052, "Ni2": 0.051, "Ni3": 0.048, "Ni4": 0.048, "Ni5": 0.045, "Ni6": 0.048}}}, "ground_state": {"method": "r²SCAN", "program": "dft", "energy_above_hull_meV_per_atom": 27, "magnetic_order": "ferromagnetic"}, "notes_on_the_results": {"notes": ["Spin–orbit coupling is added to the collinear state by second variation. In r²SCAN the spin moments within atomic spheres are Co1 2.02, Co2 2.08, Ni1 0.70, Ni2 0.79, Ni3 0.84, Ni4 0.81, Ni5 0.74, Ni6 0.81 μB. The magnetic atoms are taken to be those of Co1, Co2, Ni1, Ni2, Ni3, Ni4, Ni5 and Ni6.", "The easy axis is c. Spins at right angles to it, along a, cost 0.0120 meV per magnetic atom more, so K = 0.172 MJ/m³, to within about 0.037 from the k-points and how they are summed.", "In meV per magnetic atom, the energy along a less that along c is made of +0.0158 from spin–orbit coupling in second variation with smearing, −0.0019 from removing the smearing and −0.0019 from the dipolar fields between the atoms (without a sample's shape). Half the change in each element's spin–orbit energy is Co −0.0096, Ni +0.0250, Cu +0.0004. That splits what two elements cause together equally between them, and would add up to the first part if second order were exact.", "Orbital moments are means over a site's atoms, projected on orthogonalised (Löwdin) atomic orbitals, in second variation, and positive where parallel to the atom's spin.", "The dipolar part is summed over the spin density of the run without spin–orbit coupling. It leaves out each atom's field on itself, taking an atom to be all the points that lie nearest to it. With touching spheres as the atoms, it would be −0.0020 meV per magnetic atom, in place of −0.0019.", "In its projected form, r²SCAN sees the spin density only along the direction that is being tested, so a tilt of the spins away from that direction has no exchange field. Symmetry lets the spins cant when they lie along some of these directions. The projected form leaves out the energy of that canting, which can exceed the whole anisotropy, and reverse its sign.", "The finest k-mesh has 2,904 points. The directions' energies are summed on it by tetrahedra, which have no smearing but converge more slowly with the k-mesh. The density, the spin and orbital moments and the elements' shares have a Gaussian smearing of 0.1 eV. The PAW data and the cutoff, of 561 eV, are the defaults of the DFT code."]}, "run_times": {"this_property": ["r²SCAN single point (20 atoms, 363 k-points, spin-polarised): 2.6 min on 8 vCPUs (Intel Xeon).", "NumPy and SciPy, dipolar sum over the spin density: 19 s on 8 vCPUs (Intel Xeon).", "r²SCAN single point with force-theorem magnetic anisotropy, continued from the converged state (20 atoms, 363 k-points, 2,904-point k-mesh for the non-self-consistent bands, spin-polarised): 18 min on 8 vCPUs (Intel Xeon).", "Together these used 2.8 vCPU-hours."]}}